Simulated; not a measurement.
{"formula": "K2Zr(C2O4)3·2H2O", "space_group": "C2/c", "property": "orbital make-up of the electronic states", "method": {"name": "r²SCAN+rVV10, with Löwdin's projections of the states", "program": "our DFT code", "known_error": "In our tests on 61 crystals, our DFT code and VASP agreed within 0.05 eV on a centre and 1 point on a share nine times in ten, but another choice of orbitals often changes a share by 10 to 60% of itself, and typically moves a centre by 0.1 eV, or by 0.3 for an early metal's d and 0.7 for a metal's p."}, "notes": ["Our DFT code projects the states on free atoms' orbitals, made orthogonal by Löwdin's method, and our own script averages over energy, so counts and shares are approximate.", "A shell's centre is the mean energy of the middle 80% of its filled states, over all its element's atoms, and its marks are the means around their 10% and 90% points. Its count includes its share of the bonds, so a formally empty shell has one too.", "Energies are from the valence-band top, and states are counted down to −12 eV, or −17 for K 3p. A shell may have gaps between its marks, so its centre is a mean and needn't be a level. Weight in a distant band can pull a mark far out, and the centre too.", "The shares of the highest filled and the lowest empty state are means over any states that are degenerate with them. Those within 0.3 eV can differ, since a flatter band nearby can outweigh that state.", "The rest of the states lies in shells that aren't named, such as most elements' outer s, or in no orbital, as between the atoms. Most metals' empty p shells aren't projected on, so their neighbours' counts and shares take in part of that weight.", "The remaining notes are on the crystal's structure and ground state.", "The gap in r²SCAN+rVV10 is typically 20 to 30% too narrow, by our tests."], "caution": "Some of these results are doubtful; see the notes after them.", "structure": {"cell": {"a": 14.808, "b": 10.304, "c": 9.176, "beta": 101.8}, "sites": [["K", "8f", 0.2567, 0.0933, 0.1272], ["Zr", "4e", 0, 0.3217, 0.25], ["H", "8f", 0.0742, 0.2036, 0.9356], ["H", "8f", 0.1134, 0.1523, 0.8016], ["C", "8f", 0.0505, 0.4849, 1.0009], ["C", "8f", 0.0946, 0.1493, 0.5072], ["C", "8f", 0.1589, 0.1516, 0.3946], ["O", "8f", 0.023, 0.2221, 0.4667], ["O", "8f", 0.0812, 0.4723, 0.3918], ["O", "8f", 0.0928, 0.4204, 0.108], ["O", "8f", 0.1129, 0.0837, 0.6207], ["O", "8f", 0.1234, 0.2123, 0.2731], ["O", "8f", 0.13, 0.1996, 0.8951], ["O", "8f", 0.2348, 0.1003, 0.421]], "relaxed_in": "r²SCAN+rVV10", "starting_structure": "a calculated one from the Materials Cloud three-dimensional crystals database, as copied in the data set Massive Atomic Diversity"}, "values": {"filled_shells": {"K 3p": {"electrons_per_atom": 6.0, "centre_eV": -10.53, "lower_mark_eV": -10.7, "upper_mark_eV": -10.3}, "Zr 4d": {"electrons_per_atom": 1.7, "centre_eV": -4.44, "lower_mark_eV": -7.8, "upper_mark_eV": -1.3}, "H 1s": {"electrons_per_atom": 0.4, "centre_eV": -6.31, "lower_mark_eV": -7.4, "upper_mark_eV": -3.3}, "C 2p": {"electrons_per_atom": 1.9, "centre_eV": -6.42, "lower_mark_eV": -10.8, "upper_mark_eV": -2.7}, "O 2p": {"electrons_per_atom": 4.7, "centre_eV": -3.29, "lower_mark_eV": -7.2, "upper_mark_eV": -0.7}}, "shares_within_0.3_eV_of_the_valence_band_top_percent": {"O 2p": 83, "C 2p": 8, "the rest": 8}, "shares_within_0.3_eV_of_the_conduction_band_bottom_percent": {"C 2p": 41, "O 2p": 34, "Zr 4d": 22, "the rest": 2}, "shares_of_the_highest_filled_state_percent": {"O 2p": 84, "C 2p": 8, "the rest": 8}, "shares_of_the_lowest_empty_state_percent": {"C 2p": 41, "O 2p": 31, "Zr 4d": 26, "the rest": 2}}, "ground_state": {"method": "r²SCAN+rVV10", "program": "our DFT code", "energy_above_hull_meV_per_atom": 57, "magnetic_order": "none"}, "notes_on_the_results": {"notes": ["What a shell has below the lowest energy that is counted, as in the 2s bands of N, O and F, is left out, so its count can be short. That limit may run through a band here, so the marks and centres of C 2p may depend on it.", "The highest energy at which K 3p holds most of the states is −10.35 eV, with no empty range between that and the next filled states."]}, "run_times": {"this_property": ["Our DFT code, r²SCAN+rVV10 single point with density of states (54 atoms, 3×3×3 k-mesh, 7×7×7 k-mesh for the density of states): 2.4 min on 16 vCPUs (AMD EPYC)."]}}